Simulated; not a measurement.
{"formula": "MgCd3Se4", "space_group": "P-43m", "property": "vacancy", "of": {"defect": "Se vacancy", "charge": 0}, "method": {"name": "r²SCAN+rVV10 supercell, relaxed in a fixed cell", "program": "dft", "known_error": "In 25 pure metals the vacancy's energy was 0.3 eV from the measured one on average and up to 1.1 eV off, and five vacancies other than O's in compounds with a gap were 0.2 to 1.1 eV too low; no alloy or metallic compound was checked, and of magnetic compounds only two oxides, whose O vacancies were 0.3 and 0.9 eV too high."}, "notes": ["It is in a supercell of 64 atoms that repeats every 12.1 Å.", "In the compound the chemical potential of Se is at most its element's, and wherever it is lower, the vacancy costs less by as much.", "Only the neutral defect was calculated, though in a crystal with a gap a charged one may cost less.", "The remaining notes are on the crystal's structure and ground state.", "The gap in r²SCAN+rVV10 is typically 20 to 30% too narrow, by our tests."], "values": {"formation_energy_with_its_atom_put_in_its_element_eV": 3.15, "the_same_with_no_atom_moved_eV": 4.06, "element_as": "trigonal Se (space group P3_121)", "change_of_net_moment_muB": 0.0}, "structure": {"cell": {"a": 6.057}, "sites": [["Mg", "1a", 0, 0, 0], ["Cd", "3c", 0, 0.5, 0.5], ["Se", "4e", 0.2446, 0.2446, 0.2446]], "relaxed_in": "r²SCAN+rVV10", "starting_structure": "a calculated one from the Open Quantum Materials Database"}, "ground_state": {"method": "r²SCAN+rVV10", "program": "dft", "energy_above_hull_meV_per_atom": 8, "magnetic_order": "none"}, "notes_on_the_results": {"notes": ["Relaxing moves the nearest atoms: 1 Mg by 0.52 Å outwards; 3 Cd by 0.65 Å inwards. The distances that shorten by 0.4 Å or more, to under 3.6 Å, are 3 Cd–Cd from 4.28 to 3.11 Å.", "The crystal's gap in r²SCAN+rVV10 is 1.55 eV, and the vacancy leaves no level deep in it, and no free electrons or holes. Its filled levels lie in the valence band or near it, so any electrons that it frees lie that low, which doesn't rule out a deep donor.", "A learned potential (PET-OMat) gave DFT its first guess, and found no other low minimum by pushing the atoms around this vacancy. From the undistorted crystal, DFT reached the same energy."]}, "run_times": {"this_property": ["The learned potential PET-OMat, relaxations of a supercell with a vacancy (63 atoms, 1 defect position): 54 s on 16 vCPUs (AMD EPYC).", "r²SCAN+rVV10 relaxation in a fixed cell, 3 runs (4 k-points): from 19 s (63 atoms, 5 steps) to 36 s (63 atoms, 9 steps) on 16 vCPUs (AMD EPYC), summing to 79 s.", "r²SCAN+rVV10 single point, 6 runs (63 atoms): from 13 s (4 k-points) to 60 s (3×3×3 k-mesh) on 16 vCPUs (AMD EPYC), summing to 3.2 min.", "r²SCAN+rVV10 single point (8 atoms, 6×6×6 k-mesh): 13 s on 4 vCPUs (AMD EPYC).", "r²SCAN+rVV10 single point (8 atoms, 32 k-points): 6 s on 4 vCPUs (Intel Xeon 6975P-C).", "Together these used 87 vCPU-minutes.", "Its runs, timed or not, include those on the perfect crystal, but not any shared ones behind its element's energy."]}}